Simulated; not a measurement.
{"material": "amorphous SiO₂/largely crystalline HfO₂ with an oxide layer of 50% Ga and 50% Sn, at 3.6×10¹⁴ cations/cm²", "family": "thinner and thicker dipole layers between amorphous silica and largely crystalline hafnia", "design": {"dopant": "Sn", "codopant": "Ga", "share": 50, "cations": 4}, "added_cations_1e14_per_cm2": {"Ga": 1.81, "Sn": 1.81}, "method": "Learned potentials made this structure. NEP89 quenched the two films, and PET-MAD relaxed them, and then, with every mass set to 25 u, melted the middle of the stack at 5000 K, held it at 3200 K for 4.5 ps, cooled it to 1400 K in 9 ps and then to 100 K, and relaxed it. r²SCAN at 500 eV (PAW, Γ point, dipole correction) then relaxed it for up to 12 steps, towards 0.12 eV/Å. Atoms tagged 0 stayed where the potentials put them, and those tagged 2 moved as one body. The undoped stacks' and crystalline oxides' values were calculated beforehand in the DFT code, with the same PAW files. A threshold shift is the vacuum step of a blank, which is the same stack with a layer of HfO₂, less this stack's. The blank's layer has as many cations as this one. What HSE06 adds to the blank is taken from a blank with eight. No cell was tested for whether bonds still join the silica to the hafnia.", "check_against_measurements": "At this dose the method failed its check. With La, Al and Y, mean shifts from the blank were 0.165 V off, where predicting no shift gives 0.166, though the three came out in the measured order. From the stack with no layer, which wasn't the check's zero, they were 0.05 V off. The measured values were interpolated or scaled from other doses, and the other elements and quantities are unchecked at this one. No measured shift was compared for Ga. No measured shift was compared for Sn.", "limits": "There is no silicon channel, gate metal or fixed charge, and the layer was put at the interface by hand. The potentials have no explicit long-range electrostatics. PET-MAD's energies favour large dipoles more than r²SCAN's do, so it probably exaggerates differences between layers. The slab's free faces can set its gap. The melt's height is fixed by an assumed volume for each oxide, which the added thickness mostly repeats.", "note": "This is one small glass. Its step scatters from glass to glass by 0.6 to 1.2 V, depending on the layer, so only the mean of many is a prediction. A state's shares are as the DFT code divides it among the atoms, and another division would give other shares.", "zero_of_the_shifts": "The blank only adds HfO₂ to HfO₂, which should shift nothing, yet its vacuum step lies 0.21 ± 0.05 V from that of the stack with no layer, for an unknown cause. So the zero of these shifts is unsure by about that much, and those from the blank were mostly more negative than the measured ones.", "threshold_shift_of_all_cells_V": {"mean": 0.028, "standard_error": 0.079, "cells": 119, "mean_from_the_stack_with_no_layer": 0.277}, "r2SCAN": {"vacuum_step_hafnia_less_silica_eV": -0.119, "slab_gap_eV": 2.644, "highest_filled_state_shares": {"O": 0.96, "Si": 0.0, "Hf": 0.04, "Ga": 0.0, "Sn": 0.0}, "lowest_empty_state_shares": {"O": 0.58, "Si": 0.07, "Hf": 0.05, "Ga": 0.05, "Sn": 0.26}, "threshold_shift_V": -1.496, "largest_force_left_eV_per_angstrom": 0.111, "dopants": {"Ga": {"effective_coordination_number": 3.72, "oxygen_bond_angstrom": 1.832, "share_of_its_oxygens_on_Si": 0.5, "share_of_its_oxygens_on_Hf": 0.5}, "Sn": {"effective_coordination_number": 4.93, "oxygen_bond_angstrom": 2.019, "share_of_its_oxygens_on_Si": 0.82, "share_of_its_oxygens_on_Hf": 0.36}}, "Si_O_Si_bridges": 40, "oxygens_on_one_Si": 16, "O_O_bonds": 0}, "structure_from_the_learned_potentials": {"cell_angstrom": [10.5, 10.5, 28.0], "elements": "O O Si O O O O Si O O O Si O O O Si O Si Si O O O O O O O Si O Si Si O O O Si O O Si O Si O Si O O O O Si O O Si O Si O O O O Si O O Si O O Si Si O O Si Si O Si Si O O O O Hf O O O O O O O O O Hf Hf O Hf Hf O O Hf O Hf O O O Hf O Hf Hf O O O O O O Hf Hf O O O Hf Hf O O Hf O Hf O O Hf O O O Hf O O O O Hf Hf O Hf O O O Hf O O O O Hf Hf O Ga O O O Ga Sn O O Sn O", "tags": "10001001100001100100101100100110101011111001100111110011100001001111001122121112221222121112211211212121222122111212121122221221111222112111212111111111111", "positions_angstrom": [[3.809, 9.224, 10.226], [10.329, 9.98, 5.571], [3.38, 1.358, 6.274], [6.757, 5.049, 8.468], [0.834, 9.307, 9.977], [6.169, 8.656, 5.771], [4.841, 9.188, 7.953], [6.236, 8.601, 15.323], [6.854, 9.286, 13.885], [3.032, 5.545, 5.346], [8.821, 7.913, 5.647], [7.364, 7.682, 6.314], [7.902, 3.769, 6.499], [8.39, 7.441, 10.52], [5.42, 0.85, 9.447], [0.332, 0.782, 6.389], [10.494, 8.426, 7.679], [4.303, 2.025, 9.23], [10.331, 9.633, 8.768], [9.469, 2.91, 8.495], [9.858, 3.718, 11.204], [4.723, 3.605, 9.095], [5.44, 5.267, 11.004], [6.408, 9.01, 10.034], [10.488, 4.592, 6.791], [1.016, 7.548, 5.38], [10.406, 3.305, 9.716], [3.54, 8.05, 6.008], [9.413, 3.357, 6.934], [4.305, 5.768, 12.06], [1.924, 2.925, 12.39], [0.295, 0.471, 7.993], [0.907, 2.09, 10.014], [10.304, 8.426, 6.049], [4.524, 7.358, 12.097], [1.853, 0.997, 5.954], [1.036, 9.415, 11.565], [8.876, 6.969, 13.222], [3.829, 8.765, 11.79], [0.784, 5.091, 13.875], [1.936, 1.775, 11.196], [9.912, 2.078, 6.067], [6.963, 6.157, 6.011], [7.191, 3.494, 10.451], [0.842, 4.586, 9.281], [3.625, 4.202, 6.112], [1.872, 6.428, 7.511], [4.649, 9.906, 12.507], [7.761, 8.446, 9.388], [2.242, 8.546, 12.167], [6.042, 4.366, 9.784], [1.414, 0.442, 11.922], [3.558, 1.579, 7.881], [3.666, 2.724, 5.422], [4.006, 5.544, 16.469], [5.108, 9.747, 9.42], [7.374, 1.419, 12.181], [4.324, 0.111, 5.807], [2.386, 6.914, 6.028], [5.187, 4.408, 6.48], [7.48, 7.823, 7.914], [0.003, 0.906, 15.285], [4.714, 9.126, 6.352], [2.556, 3.998, 7.336], [1.364, 1.249, 14.566], [9.468, 7.328, 11.718], [5.019, 5.631, 15.13], [3.397, 1.806, 10.564], [6.7, 4.818, 6.857], [1.29, 4.928, 7.747], [0.183, 6.433, 11.261], [8.8, 9.694, 9.257], [6.384, 5.792, 22.59], [1.134, 8.546, 20.829], [2.501, 4.11, 17.073], [1.125, 5.818, 20.638], [3.379, 3.038, 15.635], [8.294, 3.835, 13.62], [8.745, 4.978, 16.373], [4.638, 8.548, 20.817], [4.636, 0.573, 20.632], [6.384, 0.542, 22.585], [0.368, 10.461, 16.591], [2.881, 5.793, 22.584], [9.886, 9.666, 21.127], [8.132, 1.829, 22.222], [0.825, 4.972, 16.597], [8.133, 7.078, 22.219], [7.661, 3.271, 15.41], [9.783, 1.569, 18.707], [6.146, 4.551, 15.495], [4.634, 1.831, 22.216], [4.632, 3.296, 20.827], [4.608, 9.894, 18.228], [8.189, 10.456, 17.108], [9.884, 8.231, 22.654], [9.715, 2.306, 15.684], [7.618, 1.074, 18.539], [6.382, 8.233, 22.641], [8.206, 5.54, 18.421], [4.633, 7.083, 22.211], [9.804, 4.543, 18.99], [6.381, 2.983, 22.651], [7.888, 2.934, 17.554], [1.13, 3.294, 20.826], [9.881, 5.789, 22.59], [8.14, 8.543, 20.829], [10.154, 5.849, 15.244], [9.879, 4.413, 21.119], [9.88, 2.981, 22.647], [7.737, 8.204, 15.856], [1.475, 2.513, 17.766], [4.604, 6.051, 18.531], [2.88, 4.414, 21.119], [10.275, 9.563, 18.932], [2.887, 8.232, 22.64], [4.684, 1.413, 16.032], [9.887, 0.54, 22.598], [9.387, 8.939, 17.284], [3.254, 0.526, 17.041], [2.881, 2.982, 22.646], [2.887, 9.665, 21.116], [8.139, 0.567, 20.641], [4.635, 5.818, 20.634], [8.722, 7.329, 18.198], [1.132, 1.829, 22.218], [2.888, 0.541, 22.583], [6.297, 5.082, 18.797], [6.451, 9.888, 19.069], [4.672, 7.897, 18.044], [9.984, 3.129, 17.591], [6.384, 4.414, 21.121], [8.13, 3.29, 20.827], [1.13, 7.08, 22.218], [5.663, 1.414, 17.753], [2.873, 5.335, 11.474], [8.131, 5.817, 20.638], [1.227, 0.491, 18.429], [3.101, 4.716, 18.853], [2.756, 9.77, 19.065], [1.129, 0.571, 20.638], [5.47, 7.199, 15.073], [6.39, 9.666, 21.116], [6.036, 0.604, 13.264], [10.226, 7.839, 15.536], [2.677, 2.301, 14.035], [9.487, 0.078, 14.331], [4.434, 5.26, 13.633], [6.594, 1.623, 15.014], [8.047, 3.107, 11.987], [8.872, 8.752, 14.188], [5.333, 9.746, 16.028], [10.083, 8.854, 12.167], [1.063, 4.843, 11.991], [4.311, 1.515, 13.898]]}, "structure_after_r2SCAN": {"cell_angstrom": [10.5, 10.5, 28.0], "elements": "O O Si O O O O Si O O O Si O O O Si O Si Si O O O O O O O Si O Si Si O O O Si O O Si O Si O Si O O O O Si O O Si O Si O O O O Si O O Si O O Si Si O O Si Si O Si Si O O O O Hf O O O O O O O O O Hf Hf O Hf Hf O O Hf O Hf O O O Hf O Hf Hf O O O O O O Hf Hf O O O Hf Hf O O Hf O Hf O O Hf O O O Hf O O O O Hf Hf O Hf O O O Hf O O O O Hf Hf O Ga O O O Ga Sn O O Sn O", "tags": "10001001100001100100101100100110101011111001100111110011100001001111001122121112221222121112211211212121222122111212121122221221111222112111212111111111111", "positions_angstrom": [[3.788, 9.311, 10.226], [10.329, 9.98, 5.571], [3.38, 1.358, 6.274], [6.757, 5.049, 8.468], [0.818, 9.324, 9.989], [6.169, 8.656, 5.771], [4.841, 9.188, 7.953], [6.168, 8.761, 15.282], [6.828, 9.416, 13.842], [3.032, 5.545, 5.346], [8.821, 7.913, 5.647], [7.364, 7.682, 6.314], [7.902, 3.769, 6.499], [8.372, 7.497, 10.524], [5.424, 0.877, 9.433], [0.332, 0.782, 6.389], [10.494, 8.426, 7.679], [4.294, 2.036, 9.232], [10.331, 9.633, 8.768], [9.469, 2.91, 8.495], [9.843, 3.779, 11.2], [4.723, 3.605, 9.095], [5.367, 5.325, 10.973], [6.396, 9.038, 10.021], [10.488, 4.592, 6.791], [1.016, 7.548, 5.38], [10.388, 3.342, 9.72], [3.54, 8.05, 6.008], [9.413, 3.357, 6.934], [4.253, 5.875, 12.032], [1.912, 3.024, 12.35], [0.295, 0.471, 7.993], [0.892, 2.131, 10.01], [10.304, 8.426, 6.049], [4.529, 7.457, 12.043], [1.853, 0.997, 5.954], [1.018, 9.476, 11.576], [8.815, 7.09, 13.235], [3.811, 8.864, 11.796], [0.73, 5.176, 13.878], [1.921, 1.837, 11.198], [9.912, 2.078, 6.067], [6.963, 6.157, 6.011], [7.165, 3.573, 10.492], [0.828, 4.618, 9.276], [3.625, 4.202, 6.112], [1.872, 6.428, 7.511], [4.607, 10.015, 12.519], [7.749, 8.477, 9.379], [2.229, 8.621, 12.186], [6.013, 4.405, 9.792], [1.39, 0.506, 11.917], [3.558, 1.579, 7.881], [3.666, 2.724, 5.422], [3.944, 5.716, 16.443], [5.099, 9.777, 9.413], [7.352, 1.53, 12.212], [4.324, 0.111, 5.807], [2.386, 6.914, 6.028], [5.187, 4.408, 6.48], [7.48, 7.823, 7.914], [-0.085, 1.077, 15.269], [4.714, 9.126, 6.352], [2.556, 3.998, 7.336], [1.25, 1.447, 14.509], [9.432, 7.409, 11.739], [4.943, 5.799, 15.105], [3.381, 1.834, 10.56], [6.7, 4.818, 6.857], [1.29, 4.928, 7.747], [0.136, 6.504, 11.278], [8.791, 9.718, 9.226], [6.277, 6.039, 22.585], [1.027, 8.793, 20.824], [2.424, 4.306, 17.06], [1.019, 6.066, 20.633], [3.3, 3.202, 15.629], [8.294, 3.99, 13.627], [8.686, 5.146, 16.367], [4.531, 8.795, 20.813], [4.529, 0.82, 20.628], [6.277, 0.789, 22.58], [0.302, 10.648, 16.574], [2.774, 6.041, 22.579], [9.78, 9.913, 21.122], [8.025, 2.076, 22.217], [0.759, 5.17, 16.578], [8.026, 7.325, 22.215], [7.594, 3.439, 15.41], [9.696, 1.783, 18.697], [6.094, 4.738, 15.442], [4.527, 2.078, 22.211], [4.526, 3.544, 20.822], [4.499, 10.099, 18.239], [8.113, 10.637, 17.103], [9.777, 8.478, 22.649], [9.629, 2.466, 15.687], [7.54, 1.27, 18.526], [6.275, 8.481, 22.636], [8.115, 5.771, 18.428], [4.527, 7.33, 22.206], [9.693, 4.749, 18.984], [6.275, 3.23, 22.646], [7.805, 3.113, 17.528], [1.023, 3.541, 20.822], [9.774, 6.036, 22.585], [8.033, 8.79, 20.824], [10.07, 5.991, 15.207], [9.772, 4.66, 21.115], [9.773, 3.228, 22.642], [7.654, 8.369, 15.856], [1.396, 2.715, 17.753], [4.497, 6.272, 18.537], [2.773, 4.661, 21.115], [10.174, 9.782, 18.918], [2.78, 8.48, 22.636], [4.614, 1.576, 16.013], [9.78, 0.788, 22.594], [9.328, 9.14, 17.266], [3.185, 0.685, 16.991], [2.774, 3.23, 22.642], [2.78, 9.913, 21.111], [8.032, 0.814, 20.637], [4.528, 6.065, 20.629], [8.684, 7.532, 18.188], [1.025, 2.077, 22.214], [2.781, 0.789, 22.578], [6.194, 5.32, 18.773], [6.351, 10.108, 19.06], [4.571, 8.11, 18.006], [9.906, 3.345, 17.584], [6.277, 4.662, 21.116], [8.023, 3.537, 20.822], [1.024, 7.327, 22.213], [5.578, 1.604, 17.727], [2.809, 5.472, 11.453], [8.024, 6.064, 20.633], [1.116, 0.713, 18.44], [2.994, 4.941, 18.835], [2.652, 10.008, 19.062], [1.022, 0.818, 20.633], [5.393, 7.367, 15.023], [6.283, 9.913, 21.111], [5.987, 0.747, 13.279], [10.16, 7.985, 15.508], [2.617, 2.449, 14.042], [9.424, 0.208, 14.314], [4.346, 5.403, 13.616], [6.531, 1.806, 14.989], [8.038, 3.212, 12.024], [8.811, 8.883, 14.197], [5.277, 9.936, 15.936], [10.059, 8.936, 12.176], [1.024, 4.923, 12.0], [4.247, 1.675, 13.857]]}, "run_times": ["melt and quench of 2 cells with the learned potential PET-MAD, 64 runs (155 atoms): 1,915 to 4,981 s each on 4 vCPUs (AMD EPYC, Intel Xeon).", "r²SCAN relaxation, 128 runs (155 atoms): 108 to 999 s each on 16 vCPUs (AMD EPYC, Intel Xeon).", "HSE06 single point, 4 runs (155 atoms): 549 to 798 s each on 16 vCPUs (AMD EPYC, Intel Xeon)."]}